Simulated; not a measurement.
{"formula": "C26H34N2O4", "space_group": "P-1", "property": "band gap", "method": {"name": "HSE06, without phonons or spin–orbit coupling, but for the values that name the coupling", "program": "dft", "known_error": ""}, "notes": ["Coordinates of k are in the reciprocal axes of the conventional cell."], "values": {"band_gap_eV": 2.95, "gap_type": "indirect, but nearly direct", "valence_top_at": "Γ", "conduction_bottom_at": "zone-boundary point k = (0, 0.5, 0)", "least_direct_gap_eV": 2.97, "least_direct_gap_at": "Γ", "band_gap_with_spin_orbit_eV": 2.95}, "structure": {"cell": {"a": 6.727, "b": 9.079, "c": 9.97, "alpha": 110.03, "beta": 106.65, "gamma": 93.18}, "sites": [["C", "2i", 0.0092, 0.2476, 0.3908], ["C", "2i", 0.0638, 0.4495, 0.1939], ["C", "2i", 0.1065, 0.996, 0.3966], ["C", "2i", 0.1223, 0.5071, 0.7769], ["C", "2i", 0.1621, 0.9036, 0.4989], ["C", "2i", 0.1668, 0.6798, 0.6333], ["C", "2i", 0.1977, 0.3637, 0.2533], ["C", "2i", 0.2036, 0.2935, 0.3641], ["C", "2i", 0.2185, 0.5642, 0.6954], ["C", "2i", 0.2886, 0.9535, 0.0722], ["C", "2i", 0.353, 0.826, 0.1346], ["C", "2i", 0.3901, 0.3497, 0.8177], ["C", "2i", 0.4516, 0.2351, 0.8957], ["H", "2i", 0.0066, 0.0833, 0.7126], ["H", "2i", 0.1077, 0.4953, 0.117], ["H", "2i", 0.1486, 0.9944, 0.0966], ["H", "2i", 0.2107, 0.7953, 0.4368], ["H", "2i", 0.2488, 0.0343, 0.3785], ["H", "2i", 0.2219, 0.7263, 0.0873], ["H", "2i", 0.2528, 0.9077, 0.9497], ["H", "2i", 0.2978, 0.9716, 0.6001], ["H", "2i", 0.2906, 0.7132, 0.5942], ["H", "2i", 0.3375, 0.3511, 0.2195], ["H", "2i", 0.3222, 0.1352, 0.8539], ["H", "2i", 0.36, 0.5202, 0.6806], ["H", "2i", 0.3598, 0.292, 0.6958], ["H", "2i", 0.3843, 0.8725, 0.2568], ["H", "2i", 0.4145, 0.0568, 0.1219], ["H", "2i", 0.4818, 0.2929, 1.0173], ["H", "2i", 0.4817, 0.5485, 0.1372], ["O", "2i", 0.2037, 0.4054, 0.8432], ["O", "2i", 0.3761, 0.2653, 0.4307], ["N", "2i", 0.0177, 0.1374, 0.4597]], "relaxed_in": "r²SCAN+rVV10", "starting_structure": "a measured one from the Crystallography Open Database"}, "ground_state": {"method": "r²SCAN+rVV10", "program": "dft", "energy_above_hull_meV_per_atom": 191, "band_gap_eV": 2.28, "magnetic_order": "none"}, "notes_on_the_results": {"notes": ["Spin–orbit coupling doesn't change the gap in r²SCAN on this structure, and so is taken not to change HSE06's.", "The remaining notes are on the crystal's structure and ground state.", "Its volume ends 6% smaller than in the measured structure from which it began. The calculation leaves out thermal and zero-point expansion."]}, "run_times": {"this_property": ["HSE06 single point with band energies (66 atoms, 16 k-points, bands at 4 k-points): 23 s on 32 vCPUs (AMD EPYC).", "r²SCAN single point, 2 runs (66 atoms): 8 s (24 k-points) and 18 s (80 k-points) on 16 vCPUs (AMD EPYC).", "r²SCAN single point with band energies, 2 runs (66 atoms, 24 k-points): 12 s (bands at 14 k-points) and 20 s (bands at 76 k-points) on 16 vCPUs (AMD EPYC).", "r²SCAN+SOC single point with band energies (66 atoms, 24 k-points, with a search for the band edges over many further k-points): 36 s on 16 vCPUs (AMD EPYC).", "Together these used 37 vCPU-minutes.", "Of these, the runs added for a study of the band edges with spin–orbit coupling (methods run: r²SCAN, r²SCAN+SOC) used 25 vCPU-minutes.", "A calculation may also rest on runs that weren't added for it."]}}